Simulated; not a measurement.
{"formula": "PbSe", "space_group": "Fm-3m", "property": "the optical frequencies, with the atoms that move in each", "method": {"name": "lattice dynamics at Γ, starting from the crystal as relaxed in r²SCAN+D3", "program": "our DFT code", "run_in": "r²SCAN+D3", "as_run": ["Our DFT code calculated the vibrations at Γ by perturbation theory in r²SCAN+D3, for the relaxed crystal."], "in_general": "The harmonic frequencies at the zone centre of the primitive cell are calculated in the ground state's own method and magnetic order, for a metal or an insulator. They leave out the longitudinal shift, anharmonicity and the rest of the zone, so they can't show that a crystal is stable. Against 15 or more crystals' measurements, r²SCAN's and HSE06's highest frequency was typically 2 or 3% off, more if soft. Our DFT code gives the force constants, or VASP the forces on displaced atoms, from which our own scripts take them. The scripts impose the crystal's symmetry and the acoustic sum rule, and find the modes."}, "notes": ["Our DFT code calculated the vibrations at Γ by perturbation theory in r²SCAN+D3, for the relaxed crystal."], "values": {"lowest_optical_vibration_at_Γ_in_cm⁻¹": 42, "highest_vibration_at_Γ_without_the_longitudinal_shift_in_cm⁻¹": 42}, "structure": {"cell": {"a": 6.14}, "sites": [["Pb", "4a", 0, 0, 0], ["Se", "4b", 0.5, 0.5, 0.5]], "relaxed_in": "r²SCAN+D3", "starting_structure": "a measured one from the Crystallography Open Database"}, "notes_on_the_results": {"notes": ["Optical vibrations at Γ in cm⁻¹: 42 (×3). Its kinetic energy is 72% Se and 28% Pb. In a polar crystal these are the transverse frequencies.", "Each element's frequency in cm⁻¹, if one of its atoms moved in every primitive cell, all in step, with the other atoms held, as a root mean square over sites and directions: Pb 22 and Se 35. The root mean square of all the frequencies at Γ, with the three acoustic ones as zero, is 29 cm⁻¹."]}, "run_times": {"this_calculation": ["Our DFT code, r²SCAN+D3 DFPT Γ-point phonons with their ground state (2 atoms, 9×9×9 k-mesh): 16 s on 4 vCPUs (Intel Xeon).", "Our DFT code, r²SCAN+D3 DFPT Γ-point phonons with their ground state (2 atoms, 14×14×14 k-mesh): 53 s on 16 vCPUs (Intel Xeon).", "Together these used 15 vCPU-minutes."]}}